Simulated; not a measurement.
{"material": "Sc₃FeC₄ on diamond(001)", "family": "contacts to diamond", "design": {"semiconductor": "diamond", "face": "(001)", "contact": "Sc3FeC4", "termination": null}, "name": "Sc₃FeC₄ on diamond(001)", "semiconductor": "diamond", "semiconductor_face": "(001)", "contact": "Sc3FeC4", "contact_structure": "relaxed from COD 4109720", "contact_space_group": "Immm", "spin": "parallel moments", "terminating_element": null, "segregated_element": null, "method": "Periodic cells of alternating semiconductor and contact, each with two interfaces and its own orientation of the contact, which takes the strain. The learned potential PET-MAD chose each cell's endings and arrangement. Our DFT code then relaxed all but the semiconductor's middle in r²SCAN (PAW, 480 eV). A barrier joins r²SCAN's Fermi level to the bulk's HSE06 band edges through the electrostatic potential in that middle, with spin–orbit coupling in the valence edge. It and the interface energy are means of the cell's two interfaces. The interface energy is against the bulk semiconductor and the strained contact, whose strain energy is the learned potential's, at the chemical potentials given, which are in the middle of any range that is left free, and against the pure element for any added atoms. That with no reservoir has each cell at the potentials that favour it least, of those that the two crystals allow. A relaxation has settled once its forces are under 0.12 eV/Å and the next step promises under 0.03 eV, or once they are under 0.35 eV/Å and two steps have gained under 0.03 eV.", "check_against_measurements": {"summary": "This method failed its comparison with measurements on such contacts. Against published hole barriers of 38 contacts on bare or terminated diamond, it was 0.62 eV off (root mean square), and 0.31 eV too high on average. The difference between two contacts or terminations was 0.66 eV off, which ties with the 0.67 eV of predicting none. Compounds and interface energies are unchecked. That comparison came before terminated faces were made to keep their order, and a rerun of most of those cases was no better. The calculated gap is 5.30 eV, against a measured 5.47 (as quoted by Baumann and Nemanich, Journal of Applied Physics 83, 2072, 1998). So these values are this method's, and aren't known to be a real contact's.", "properties": {}}, "notes": ["with one cell, the barrier is that of the arrangement found, and another search could give a different one", "every interface is clean and at 0 K; the search lets the outer 3 to 4 Å of each crystal mix, which for a reactive metal can take up most or all of the contact, as that may be only 11 Å thick", "the search is short and can miss the lowest arrangement, and the barriers have no image lowering or band bending", "the k-mesh is shifted to leave out the zone's centre, so states at a band's very edge aren't sampled; a negative barrier means that the Fermi level lies in the band, and its size is rough", "VASP supplied the band edges' small steps from the k-mesh to the true extrema, and the spin–orbit shift", "the learned potential has no spin; in r²SCAN the moments were set parallel and no other order was tried, though the real crystal may be antiferromagnetic or nonmagnetic"], "electron_barrier_eV": 3.98, "hole_barrier_eV": 1.32, "hse06_band_gap_eV": 5.3, "interface_energy_J_per_m2": 3.27, "interface_energy_with_no_reservoir_J_per_m2": 4.09, "values_are": "means over the cells", "cells_without_a_result": 0, "barrier_standard_error_eV": 0.14, "barrier_standard_error_is": "from the 0.14 eV by which such a contact's cells usually scatter", "chemical_potentials_against_the_elements_eV": {"C": 0.0, "Sc": -0.76, "Fe": -2.27}, "cells": [{"contact_face": "(001)", "contact_strains_percent": [2.1, -3.6], "area_angstrom2": 44.4, "formula": "C161Fe6Sc24", "electron_barrier_eV": 3.98, "hole_barrier_eV": 1.32, "interface_energy_J_per_m2": 3.27, "rough_electron_barriers_at_the_semiconductors_upper_and_lower_faces_from_the_field_in_its_middle_eV": [3.85, 4.11], "k_mesh": [6, 4, 1], "largest_force_eV_per_angstrom": 0.299, "relaxation_settled": true, "thickest_mixed_layer_angstrom": 0.0, "contact_atoms": 59, "contact_atoms_over_3.6_angstrom_from_the_semiconductors": 36, "structure_from_the_learned_potential": {"lattice_angstrom": [[2.518, 5.035, 0.0], [-7.553, 2.518, 0.0], [-0.433, 2.09, 32.209]], "species": ["C", "C", "C", "C", "C", "C", "Sc", "Sc", "Sc", "Sc", "Sc", "Sc", "C", "C", "C", "C", "C", "C", "C", "C", "C", "C", "C", "C", "C", "C", "C", "C", "C", "C", "C", "C", "C", "C", "C", "C", "C", "C", "C", "C", "C", "C", "C", "C", "C", "C", "C", "C", "C", "C", "C", "C", "C", "C", "C", "C", "C", "C", "C", "C", "C", "C", "C", "C", "C", "C", "C", "C", "C", "C", "C", "C", "C", "C", "C", "C", "C", "C", "C", "C", "C", "C", "C", "C", "C", "C", "C", "C", "C", "C", "C", "C", "C", "C", "C", "C", "C", "C", "C", "C", "C", "C", "C", "C", "C", "C", "C", "C", "C", "C", "C", "C", "C", "C", "C", "C", "C", "C", "C", "C", "C", "C", "C", "C", "C", "C", "C", "C", "C", "C", "C", "C", "C", "C", "C", "C", "C", "C", "C", "C", "C", "C", "C", "C", "C", "C", "C", "C", "C", "Sc", "Sc", "Sc", "Sc", "Sc", "Sc", "C", "C", "C", "C", "C", "C", "Fe", "Fe", "Fe", "Sc", "Sc", "Sc", "C", "C", "C", "C", "C", "C", "Sc", "Sc", "Sc", "Sc", "Sc", "Sc", "C", "C", "C", "C", "C", "C", "Fe", "Fe", "Fe", "Sc", "Sc", "Sc"], "cartesian_positions_angstrom": [[0.583, 3.456, -11.2], [-3.077, 4.099, -11.198], [-2.762, 2.673, -11.188], [0.264, 4.884, -11.186], [-3.645, 6.852, -11.143], [-6.412, 3.219, -11.14], [-1.612, 6.014, -10.364], [-0.894, 1.543, -10.36], [-5.033, 5.032, -10.162], [0.204, 3.99, -9.072], [-2.705, 3.568, -9.071], [-6.29, 2.515, -8.855], [-6.251, 4.916, -8.088], [-3.816, 5.151, -8.085], [-1.121, 0.497, -8.001], [-3.897, 2.022, -7.987], [-1.2, 2.126, -7.978], [-1.302, 5.428, -7.983], [-5.033, 5.03, -7.225], [0.066, 2.472, -7.17], [-2.571, 5.086, -7.175], [-0.018, 5.143, -7.13], [-2.483, 2.419, -7.123], [-0.035, 0.097, -7.049], [-4.994, 2.425, -7.053], [-2.513, 3.772, -6.297], [0.006, 3.79, -6.298], [-5.003, 3.737, -6.269], [-5.071, 6.328, -6.271], [0.058, 1.274, -6.172], [-2.575, 6.286, -6.171], [-2.514, 1.261, -6.159], [-1.256, 3.783, -5.384], [-3.766, 3.772, -5.367], [1.249, 3.784, -5.357], [-6.262, 3.782, -5.329], [-3.811, 6.298, -5.322], [-1.268, 6.279, -5.3], [-1.238, 1.282, -5.298], [-1.26, 5.032, -4.446], [-6.285, 5.044, -4.455], [-3.785, 5.032, -4.453], [1.257, 5.038, -4.45], [-1.256, 2.536, -4.448], [-3.776, 2.516, -4.45], [-6.297, 2.52, -4.444], [0.0, 0.0, -3.561], [0.0, 2.518, -3.561], [-5.036, 2.518, -3.561], [-5.036, 5.036, -3.561], [0.0, 5.036, -3.561], [-2.518, 2.518, -3.561], [-2.518, 5.036, -3.561], [0.0, 1.259, -2.67], [0.0, 3.777, -2.67], [-5.036, 3.777, -2.67], [-5.036, 6.294, -2.67], [-2.518, 1.259, -2.67], [-2.518, 3.777, -2.67], [-2.518, 6.294, -2.67], [-3.777, 6.294, -1.78], [-6.294, 3.777, -1.78], [-3.777, 1.259, -1.78], [-3.777, 3.777, -1.78], [1.259, 3.777, -1.78], [-1.259, 1.259, -1.78], [-1.259, 3.777, -1.78], [-6.294, 2.518, -0.89], [1.259, 2.518, -0.89], [-3.777, 2.518, -0.89], [-3.777, 5.036, -0.89], [1.259, 5.036, -0.89], [-1.259, 2.518, -0.89], [-1.259, 5.036, -0.89], [-2.518, 5.036, 0.0], [-5.036, 2.518, 0.0], [0.0, 5.036, 0.0], [-2.518, 2.518, 0.0], [-5.036, 5.036, 0.0], [0.0, 0.0, 0.0], [0.0, 2.518, 0.0], [-2.518, 6.294, 0.89], [-5.036, 3.777, 0.89], [-2.518, 1.259, 0.89], [-2.518, 3.777, 0.89], [-5.036, 6.294, 0.89], [0.0, 1.259, 0.89], [0.0, 3.777, 0.89], [-1.259, 3.777, 1.78], [-3.777, 1.259, 1.78], [1.259, 3.777, 1.78], [-1.259, 1.259, 1.78], [-3.777, 3.777, 1.78], [-3.777, 6.294, 1.78], [-6.294, 3.777, 1.78], [-1.259, 5.036, 2.67], [-3.777, 2.518, 2.67], [1.259, 5.036, 2.67], [-1.259, 2.518, 2.67], [-3.777, 5.036, 2.67], [-6.294, 2.518, 2.67], [1.259, 2.518, 2.67], [0.0, 2.518, 3.561], [0.0, 5.036, 3.561], [-5.036, 5.036, 3.561], [0.0, 0.0, 3.561], [-2.518, 2.518, 3.561], [-2.518, 5.036, 3.561], [-5.036, 2.518, 3.561], [-5.032, 6.301, 4.447], [-5.042, 3.768, 4.45], [-2.515, 6.297, 4.452], [-0.005, 3.779, 4.451], [-2.523, 3.772, 4.452], [-2.524, 1.258, 4.451], [-0.01, 1.258, 4.454], [-1.262, 3.774, 5.333], [-3.77, 6.298, 5.334], [-3.766, 1.266, 5.35], [-6.305, 3.773, 5.332], [1.256, 3.784, 5.34], [-3.781, 3.776, 5.339], [-1.279, 1.261, 5.351], [-3.767, 5.041, 6.19], [1.246, 2.513, 6.188], [-1.231, 5.035, 6.216], [-1.287, 2.523, 6.225], [-3.788, 2.524, 6.251], [-6.305, 2.519, 6.241], [1.264, 5.04, 6.256], [-5.038, 5.034, 7.067], [-2.452, 5.063, 7.075], [-0.062, 2.495, 7.078], [-5.044, 2.53, 7.175], [-5.04, 7.548, 7.18], [-2.542, 2.548, 7.187], [0.016, 5.009, 7.192], [-2.566, 6.265, 7.949], [0.05, 1.29, 7.947], [-2.55, 3.88, 7.962], [0.024, 3.674, 7.968], [-5.024, 6.196, 8.028], [-5.046, 3.878, 8.034], [-2.525, 1.264, 8.079], [-3.719, 5.924, 8.86], [-6.354, 4.149, 8.86], [1.118, 3.271, 8.898], [-3.635, 4.281, 8.902], [-2.516, 1.27, 9.477], [2.057, 5.091, 9.775], [-4.588, 2.465, 9.78], [-1.274, 3.739, 9.82], [-3.483, 5.334, 11.279], [0.962, 2.206, 11.284], [-2.527, 1.244, 11.544], [-4.778, 3.559, 12.043], [-5.296, 6.49, 12.05], [-0.473, 0.344, 12.084], [-4.568, 2.152, 12.087], [-1.457, 4.444, 12.099], [-1.067, 3.077, 12.112], [-1.81, 5.812, 13.574], [-0.712, 1.725, 13.573], [-5.034, 5.028, 13.554], [-2.963, 3.318, 13.594], [0.434, 4.219, 13.597], [-6.299, 2.511, 13.578], [-4.504, 2.216, 15.064], [-1.106, 3.072, 15.055], [-5.323, 6.424, 15.06], [-1.416, 4.463, 15.055], [-0.537, 0.282, 15.065], [-4.752, 3.627, 15.063], [-3.374, 5.441, 15.846], [-2.524, 1.251, 15.821], [0.845, 2.09, 15.85], [-1.258, 3.772, 17.311], [2.092, 4.611, 17.31], [-4.627, 2.92, 17.317], [-2.652, 1.95, 18.08], [0.702, 2.79, 18.096], [-3.496, 6.146, 18.092], [-3.226, 4.745, 18.098], [0.127, 5.584, 18.081], [-6.582, 3.904, 18.1], [-2.935, 3.354, 19.551], [0.434, 4.19, 19.592], [-6.317, 2.511, 19.597], [-1.681, 5.87, 19.596], [-0.841, 1.652, 19.572], [-5.05, 5.049, 19.575]]}, "structure_relaxed_in_r2scan": {"lattice_angstrom": [[2.518, 5.035, 0.0], [-7.553, 2.518, 0.0], [-0.419, 2.092, 32.269]], "species": ["C", "C", "C", "C", "C", "C", "Sc", "Sc", "Sc", "Sc", "Sc", "Sc", "C", "C", "C", "C", "C", "C", "C", "C", "C", "C", "C", "C", "C", "C", "C", "C", "C", "C", "C", "C", "C", "C", "C", "C", "C", "C", "C", "C", "C", "C", "C", "C", "C", "C", "C", "C", "C", "C", "C", "C", "C", "C", "C", "C", "C", "C", "C", "C", "C", "C", "C", "C", "C", "C", "C", "C", "C", "C", "C", "C", "C", "C", "C", "C", "C", "C", "C", "C", "C", "C", "C", "C", "C", "C", "C", "C", "C", "C", "C", "C", "C", "C", "C", "C", "C", "C", "C", "C", "C", "C", "C", "C", "C", "C", "C", "C", "C", "C", "C", "C", "C", "C", "C", "C", "C", "C", "C", "C", "C", "C", "C", "C", "C", "C", "C", "C", "C", "C", "C", "C", "C", "C", "C", "C", "C", "C", "C", "C", "C", "C", "C", "C", "C", "C", "C", "C", "C", "Sc", "Sc", "Sc", "Sc", "Sc", "Sc", "C", "C", "C", "C", "C", "C", "Fe", "Fe", "Fe", "Sc", "Sc", "Sc", "C", "C", "C", "C", "C", "C", "Sc", "Sc", "Sc", "Sc", "Sc", "Sc", "C", "C", "C", "C", "C", "C", "Fe", "Fe", "Fe", "Sc", "Sc", "Sc"], "cartesian_positions_angstrom": [[0.567, 3.464, -11.218], [-3.079, 4.081, -11.219], [-2.742, 2.653, -11.202], [0.231, 4.893, -11.203], [-3.633, 6.846, -11.17], [-6.432, 3.218, -11.17], [-1.599, 6.042, -10.366], [-0.91, 1.505, -10.366], [-5.035, 5.031, -10.168], [0.205, 3.976, -9.096], [-2.717, 3.572, -9.097], [-6.29, 2.512, -8.872], [-6.256, 4.931, -8.087], [-3.815, 5.131, -8.088], [-1.135, 0.491, -8.008], [-3.888, 2.018, -8.012], [-1.214, 2.129, -7.986], [-1.302, 5.417, -7.988], [-5.036, 5.039, -7.21], [0.047, 2.473, -7.157], [-2.564, 5.079, -7.162], [-0.009, 5.136, -7.14], [-2.505, 2.421, -7.134], [-0.028, 0.082, -7.04], [-4.994, 2.426, -7.041], [-2.515, 3.767, -6.294], [-0.003, 3.791, -6.3], [-5.003, 3.754, -6.272], [-5.072, 6.316, -6.266], [0.052, 1.272, -6.177], [-2.57, 6.272, -6.173], [-2.521, 1.259, -6.176], [-1.256, 3.777, -5.378], [-3.765, 3.77, -5.366], [1.242, 3.779, -5.364], [-6.262, 3.777, -5.331], [-3.812, 6.292, -5.332], [-1.273, 6.285, -5.305], [-1.248, 1.271, -5.311], [-1.262, 5.03, -4.45], [-6.291, 5.037, -4.453], [-3.783, 5.03, -4.457], [1.259, 5.035, -4.449], [-1.257, 2.522, -4.452], [-3.776, 2.522, -4.449], [-6.292, 2.515, -4.443], [0.0, 0.0, -3.561], [0.0, 2.518, -3.561], [-5.036, 2.518, -3.561], [-5.036, 5.036, -3.561], [0.0, 5.036, -3.561], [-2.518, 2.518, -3.561], [-2.518, 5.036, -3.561], [0.0, 1.259, -2.67], [0.0, 3.777, -2.67], [-5.036, 3.777, -2.67], [-5.036, 6.294, -2.67], [-2.518, 1.259, -2.67], [-2.518, 3.777, -2.67], [-2.518, 6.294, -2.67], [-3.777, 6.294, -1.78], [-6.294, 3.777, -1.78], [-3.777, 1.259, -1.78], [-3.777, 3.777, -1.78], [1.259, 3.777, -1.78], [-1.259, 1.259, -1.78], [-1.259, 3.777, -1.78], [-6.294, 2.518, -0.89], [1.259, 2.518, -0.89], [-3.777, 2.518, -0.89], [-3.777, 5.036, -0.89], [1.259, 5.036, -0.89], [-1.259, 2.518, -0.89], [-1.259, 5.036, -0.89], [-2.518, 5.036, 0.0], [-5.036, 2.518, 0.0], [0.0, 5.036, 0.0], [-2.518, 2.518, 0.0], [-5.036, 5.036, 0.0], [0.0, 0.0, 0.0], [0.0, 2.518, 0.0], [-2.518, 6.294, 0.89], [-5.036, 3.777, 0.89], [-2.518, 1.259, 0.89], [-2.518, 3.777, 0.89], [-5.036, 6.294, 0.89], [0.0, 1.259, 0.89], [0.0, 3.777, 0.89], [-1.259, 3.777, 1.78], [-3.777, 1.259, 1.78], [1.259, 3.777, 1.78], [-1.259, 1.259, 1.78], [-3.777, 3.777, 1.78], [-3.777, 6.294, 1.78], [-6.294, 3.777, 1.78], [-1.259, 5.036, 2.67], [-3.777, 2.518, 2.67], [1.259, 5.036, 2.67], [-1.259, 2.518, 2.67], [-3.777, 5.036, 2.67], [-6.294, 2.518, 2.67], [1.259, 2.518, 2.67], [0.0, 2.518, 3.561], [0.0, 5.036, 3.561], [-5.036, 5.036, 3.561], [0.0, 0.0, 3.561], [-2.518, 2.518, 3.561], [-2.518, 5.036, 3.561], [-5.036, 2.518, 3.561], [-5.034, 6.304, 4.452], [-5.04, 3.768, 4.447], [-2.516, 6.295, 4.454], [0.0, 3.776, 4.449], [-2.518, 3.778, 4.448], [-2.518, 1.26, 4.452], [-0.004, 1.256, 4.452], [-1.259, 3.774, 5.338], [-3.772, 6.3, 5.341], [-3.765, 1.266, 5.35], [-6.301, 3.776, 5.342], [1.258, 3.782, 5.342], [-3.778, 3.768, 5.34], [-1.27, 1.25, 5.352], [-3.763, 5.037, 6.193], [1.253, 2.519, 6.201], [-1.229, 5.038, 6.216], [-1.284, 2.513, 6.22], [-3.782, 2.521, 6.264], [-6.292, 2.518, 6.247], [1.265, 5.03, 6.265], [-5.029, 5.034, 7.075], [-2.457, 5.052, 7.07], [-0.056, 2.499, 7.074], [-5.044, 2.526, 7.18], [-5.022, 7.543, 7.179], [-2.529, 2.538, 7.189], [0.011, 5.009, 7.192], [-2.554, 6.259, 7.961], [0.042, 1.291, 7.966], [-2.533, 3.869, 7.967], [0.019, 3.681, 7.973], [-5.029, 6.195, 8.045], [-5.037, 3.872, 8.045], [-2.524, 1.258, 8.063], [-3.712, 5.912, 8.885], [-6.351, 4.153, 8.886], [1.138, 3.263, 8.918], [-3.65, 4.284, 8.916], [-2.51, 1.262, 9.473], [2.077, 5.074, 9.827], [-4.588, 2.471, 9.828], [-1.264, 3.754, 9.843], [-3.478, 5.305, 11.306], [0.968, 2.234, 11.308], [-2.514, 1.247, 11.542], [-4.794, 3.565, 12.088], [-5.27, 6.488, 12.09], [-0.509, 0.331, 12.159], [-4.518, 2.168, 12.158], [-1.441, 4.454, 12.16], [-1.072, 3.076, 12.162], [-1.745, 5.836, 13.616], [-0.764, 1.699, 13.618], [-5.033, 5.027, 13.597], [-2.949, 3.333, 13.646], [0.436, 4.202, 13.647], [-6.29, 2.508, 13.616], [-4.485, 2.211, 15.107], [-1.1, 3.062, 15.109], [-5.309, 6.423, 15.107], [-1.41, 4.473, 15.108], [-0.541, 0.289, 15.109], [-4.761, 3.629, 15.106], [-3.364, 5.44, 15.888], [-2.516, 1.251, 15.876], [0.853, 2.094, 15.89], [-1.261, 3.767, 17.346], [2.103, 4.612, 17.344], [-4.61, 2.923, 17.35], [-2.654, 1.956, 18.134], [0.707, 2.797, 18.151], [-3.488, 6.15, 18.128], [-3.215, 4.737, 18.141], [0.135, 5.58, 18.122], [-6.574, 3.901, 18.149], [-2.934, 3.348, 19.598], [0.432, 4.181, 19.647], [-6.301, 2.513, 19.651], [-1.674, 5.865, 19.642], [-0.846, 1.65, 19.627], [-5.024, 5.044, 19.626]]}}], "notes_on_the_results": {"notes": ["the search could add or remove atoms at the chemical potentials given, as if from a reservoir, and the interface energy includes what that gained; had the two crystals been their only source, with pure elements left over, the same cells would give 4.09 J/m², or less if those elements reacted in turn"]}, "run_times": ["structure search with the learned potential PET-MAD (191 atoms): 975 s on 16 vCPUs (Intel Xeon).", "r²SCAN relaxation in our DFT code (191 atoms): 1,339 s on 16 vCPUs (Intel Xeon).", "r²SCAN single point in our DFT code (191 atoms): 2,965 s on 16 vCPUs (Intel Xeon)."]}